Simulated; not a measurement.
{"formula": "ZnIrSbO6", "space_group": "P4_2nm", "property": "orbital make-up of the electronic states", "method": {"name": "r²SCAN, with Löwdin's projections of the states", "program": "our DFT code", "known_error": "In our tests on 61 crystals, our DFT code and VASP agreed within 0.05 eV on a centre and 1 point on a share nine times in ten, but another choice of orbitals often changes a share by 10 to 60% of itself, and typically moves a centre by 0.1 eV, or by 0.3 for an early metal's d and 0.7 for a metal's p."}, "notes": ["Our DFT code projects the states on free atoms' orbitals, made orthogonal by Löwdin's method, and our own script averages over energy, so counts and shares are approximate.", "A shell's centre is the mean energy of the middle 80% of its filled states, over all its element's atoms, and its marks are the means around their 10% and 90% points. Its count includes its share of the bonds, so a formally empty shell has one too.", "What a shell has below the lowest energy that is counted, as in the 2s bands of N, O and F, is left out, so its count can be short.", "In our tests against measurement (in arXiv:1505.05245 and arXiv:2007.11150), r²SCAN put the d states of Zn and Cd 1.6 to 3.2 eV too high.", "Energies are from the valence-band top, and states are counted down to −12 eV, or −17 for Zn 3d and Sb 5s. A shell may have gaps between its marks, so its centre is a mean and needn't be a level. Weight in a distant band can pull a mark far out, and the centre too.", "The shares of the highest filled and the lowest empty state are means over any states that are degenerate with them. Those within 0.3 eV can differ, since a flatter band nearby can outweigh that state.", "The rest of the states lies in shells that aren't named, such as most elements' outer s, or in no orbital, as between the atoms. Most metals' empty p shells aren't projected on, so their neighbours' counts and shares take in part of that weight.", "These states are calculated without spin–orbit coupling, which would split Ir 5d and Sb 5p.", "The remaining notes are on the crystal's structure and ground state.", "The magnetic orders were compared without spin–orbit coupling, which is strong on Ir, and can change which is lowest.", "r²SCAN can choose the wrong magnetic order, or give one to a crystal that really has none."], "caution": "The crystal's structure or ground state is in some doubt; see the notes after the results.", "values": {"filled_shells": {"Zn 3d": {"electrons_per_atom": 9.9, "centre_eV": -4.5, "lower_mark_eV": -5.9, "upper_mark_eV": -2.2}, "Ir 5d": {"electrons_per_atom": 6.3, "centre_eV": -4.0, "lower_mark_eV": -7.3, "upper_mark_eV": -0.3}, "Sb 5s": {"electrons_per_atom": 0.7, "centre_eV": -8.82, "lower_mark_eV": -9.8, "upper_mark_eV": -3.2}, "Sb 5p": {"electrons_per_atom": 1.0, "centre_eV": -5.71, "lower_mark_eV": -7.6, "upper_mark_eV": -2.2}, "O 2p": {"electrons_per_atom": 5.0, "centre_eV": -3.71, "lower_mark_eV": -7.1, "upper_mark_eV": -1.1}}, "shares_within_0.3_eV_of_the_valence_band_top_percent": {"O 2p": 53, "Ir 5d": 40, "Zn 3d": 3, "Sb 5p": 1, "the rest": 2}, "shares_within_0.3_eV_of_the_conduction_band_bottom_percent": {"Ir 5d": 52, "O 2p": 41, "Sb 5p": 2, "Zn 3d": 1, "Sb 5s": 1, "the rest": 3}, "shares_of_the_highest_filled_state_percent": {"Ir 5d": 46, "O 2p": 41, "Zn 3d": 6, "Sb 5p": 2, "Sb 5s": 1, "the rest": 4}, "shares_of_the_lowest_empty_state_percent": {"Ir 5d": 52, "O 2p": 40, "Sb 5s": 2, "Sb 5p": 1, "Zn 3d": 1, "the rest": 4}}, "structure": {"cell": {"a": 4.602, "c": 9.385}, "sites": [["Zn", "2a", 0, 0, 0], ["Ir", "2a", 0, 0, 0.3345], ["Sb", "2a", 0, 0, 0.6676], ["O", "4c", 0.1888, 0.1888, 0.4966], ["O", "4c", 0.195, 0.195, 0.1711], ["O", "4c", 0.2034, 0.2034, 0.8286]], "relaxed_in": "r²SCAN", "starting_structure": "a calculated one from the Alexandria database"}, "ground_state": {"method": "r²SCAN", "program": "our DFT code", "energy_above_hull_meV_per_atom": 34, "magnetic_order": "antiferromagnetic"}, "notes_on_the_results": {"notes": ["The remaining notes are on the crystal's structure and ground state.", "Without a U, the gap in r²SCAN of a compound with moments on an open d shell can be several times too narrow.", "By the formula's charges, its Ir has four 5d electrons, and in an octahedron spin–orbit coupling usually leaves such an ion with no moment (J = 0). So the real crystal may well have no moments on Ir, and no order of them. In our tests K₂OsBr₆ and Ba₂YIrO₆ kept their moments even with the coupling, though both are really non-magnetic (Warzanowski et al., doi:10.1103/PhysRevB.108.125120, 2023; and Hammerath et al., arXiv:1707.06027, 2017)."]}, "run_times": {"this_property": ["Our DFT code, r²SCAN single point with density of states (36 atoms, 5×5×5 k-mesh, 9×9×9 k-mesh for the density of states, spin-polarised): 2.0 min on 16 vCPUs (AMD EPYC)."]}}